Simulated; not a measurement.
{"material": "amorphous SiO₂/largely crystalline HfO₂ with an oxide layer of 75% Ce and 25% Eu", "family": "dipole layers between amorphous silica and largely crystalline hafnia", "design": {"dopant": "Eu", "codopant": "Ce", "share": 75}, "added_cations_1e14_per_cm2": {"Ce": 5.44, "Eu": 1.81}, "method": "Learned potentials made this structure. NEP89 quenched the two films, and PET-MAD relaxed them, and then, with every mass set to 25 u, melted the middle of the stack at 5000 K, held it at 3200 K for 4.5 ps, cooled it to 1400 K in 9 ps and then to 100 K, and relaxed it. r²SCAN in VASP at 420 eV (PAW, Γ point, dipole correction) then relaxed it for up to 12 steps, towards 0.12 eV/Å. Atoms tagged 0 stayed where the potentials put them, and those tagged 2 moved as one body. A threshold shift is the vacuum step of a blank, which is the same stack with a layer of HfO₂, less this stack's. The learned potential is poor for open 4f shells, so it melted Y in place of Eu, and only the DFT relaxation tells the two apart. There Eu is trivalent, with its 4f electrons held in the core, so their levels are left out of the gap. Our DFT code has no PAW file of Eu, Gd or Yb with 4f in the core, so VASP calculated these cells. The undoped ones are our DFT code's.", "check_against_measurements": "This method missed its check: for six elements, differences between mean shifts were 0.32 V off, where 0.25 was allowed and predicting no change gives 0.44. That supports a large change's direction, and not its size. The other quantities are unchecked. No measured shift was compared for Ce. No measured shift was compared for Eu.", "limits": "There is no silicon channel, gate metal or fixed charge, and the layer was put at the interface by hand. The potentials have no explicit long-range electrostatics. PET-MAD's energies favour large dipoles more than r²SCAN's do, so it probably exaggerates differences between layers. The slab's free faces can set its gap. The melt's height is fixed by an assumed volume for each oxide, which the added thickness mostly repeats.", "note": "This is one small glass. Its step scatters from glass to glass by 0.6 to 1.2 V, depending on the layer, so only the mean of many is a prediction. A state's shares are of its weight inside VASP's PAW spheres, and another division would give other shares.", "zero_of_the_shifts": "The blank only adds HfO₂ to HfO₂, which should shift nothing, yet its vacuum step lies 0.26 ± 0.05 V from that of the stack with no layer, for an unknown cause. So the zero of these shifts is unsure by about that much, and those from the blank were mostly more negative than the measured ones.", "threshold_shift_of_all_cells_V": {"mean": -0.483, "standard_error": 0.062, "cells": 123, "mean_from_the_stack_with_no_layer": -0.203}, "r2SCAN": {"vacuum_step_hafnia_less_silica_eV": -1.476, "slab_gap_eV": 1.354, "highest_filled_state_shares": {"O": 0.96, "Si": 0.02, "Hf": 0.0, "Ce": 0.02, "Eu": 0.0}, "lowest_empty_state_shares": {"O": 0.01, "Si": 0.0, "Hf": 0.0, "Ce": 0.99, "Eu": 0.0}, "threshold_shift_V": 0.125, "largest_force_left_eV_per_angstrom": 0.132, "dopants": {"Ce": {"effective_coordination_number": 4.52, "oxygen_bond_angstrom": 2.219, "share_of_its_oxygens_on_Si": 0.62, "share_of_its_oxygens_on_Hf": 0.29}, "Eu": {"effective_coordination_number": 6.36, "oxygen_bond_angstrom": 2.319, "share_of_its_oxygens_on_Si": 0.17, "share_of_its_oxygens_on_Hf": 0.83}}, "Si_O_Si_bridges": 40, "oxygens_on_one_Si": 16, "O_O_bonds": 0}, "structure_from_the_learned_potentials": {"cell_angstrom": [10.5, 10.5, 29.0], "elements": "O O O O Si O O Si O Si O Si O O O O O Si Si O O Si Si Si O Si O O O Si O O O Si Si O O O Si O Si O O Si O Si O O Si O O O O O Si O O O O O O Si O Si Si O O O Si O O Si O O Hf O O O O O Hf O Hf Hf O O O Hf Hf O Hf Hf O O Hf Hf O O O O O O O O O Hf O O Hf Hf O O O O O O O Hf O O O Hf Hf Hf O Hf Hf O O O Hf O O O Hf O O O Hf O Hf O Hf O O O Ce Eu Ce O O O O O O O O O Eu Ce O O Ce O O Ce Ce", "tags": "11101010110011101010101001111111010100000111000000000001100111001111000111221212221211212222211111112212122121221211212111211122221221122111212211111111111111111111111", "positions_angstrom": [[1.91, 5.897, 15.247], [6.933, 7.998, 9.144], [0.53, 0.71, 20.122], [5.884, 2.443, 5.332], [9.783, 1.93, 10.54], [0.564, 1.267, 5.247], [5.174, 3.004, 11.38], [8.22, 1.629, 8.132], [7.094, 5.197, 11.543], [2.872, 6.288, 9.751], [4.979, 0.571, 7.098], [3.121, 4.092, 7.515], [6.754, 0.86, 11.852], [0.278, 8.987, 9.487], [10.165, 8.525, 11.956], [8.508, 2.124, 5.093], [8.246, 1.042, 13.996], [9.2, 8.319, 5.71], [1.334, 7.932, 8.815], [8.0, 7.351, 5.104], [5.653, 1.088, 9.554], [5.835, 0.018, 8.351], [7.098, 0.122, 13.241], [1.862, 1.843, 8.61], [3.276, 1.653, 5.464], [5.282, 7.644, 8.712], [8.441, 2.086, 9.643], [3.287, 4.916, 8.888], [0.268, 0.658, 15.516], [2.172, 4.61, 14.274], [8.895, 6.268, 9.383], [1.192, 6.34, 9.233], [7.012, 6.582, 7.381], [9.053, 8.288, 13.129], [3.934, 6.487, 6.002], [2.788, 7.974, 9.568], [9.583, 1.3, 7.329], [5.411, 6.386, 5.308], [4.66, 1.943, 6.282], [0.157, 7.94, 5.06], [6.974, 6.236, 5.779], [9.812, 0.439, 11.212], [2.928, 1.592, 9.796], [7.698, 2.347, 14.943], [1.915, 0.639, 7.518], [9.534, 1.0, 5.726], [1.792, 3.168, 7.647], [2.84, 7.321, 5.143], [8.152, 7.243, 8.341], [7.395, 0.229, 7.944], [2.162, 9.77, 5.257], [4.149, 7.168, 7.444], [7.429, 4.682, 5.461], [3.195, 5.057, 6.227], [1.643, 8.293, 5.64], [1.787, 10.116, 11.284], [4.797, 6.62, 9.875], [9.048, 9.944, 5.459], [7.467, 2.858, 7.374], [2.07, 3.119, 14.992], [4.16, 0.723, 11.824], [5.458, 1.44, 11.089], [4.41, 3.12, 7.371], [1.981, 0.748, 5.873], [2.625, 1.003, 11.317], [0.513, 1.96, 9.507], [4.969, 9.23, 8.705], [9.018, 3.305, 14.843], [7.337, 3.072, 5.766], [9.196, 7.953, 7.313], [1.437, 8.235, 7.237], [0.278, 9.642, 10.97], [4.001, 0.713, 19.947], [0.581, 8.621, 20.248], [2.284, 0.542, 23.512], [0.531, 6.94, 23.936], [5.815, 0.113, 14.214], [2.287, 9.788, 21.927], [5.813, 0.876, 18.282], [5.784, 9.796, 21.924], [9.283, 0.543, 23.51], [5.784, 7.269, 22.125], [9.305, 10.004, 19.833], [5.784, 0.546, 23.508], [5.799, 3.37, 18.27], [7.533, 8.695, 20.236], [5.784, 2.019, 22.118], [7.51, 2.139, 18.446], [7.535, 8.382, 22.408], [7.534, 4.5, 23.881], [5.783, 5.795, 23.513], [0.535, 3.128, 22.41], [4.035, 4.499, 23.884], [9.317, 3.302, 18.315], [0.678, 7.463, 18.43], [0.545, 2.109, 18.65], [7.642, 0.711, 19.913], [2.247, 3.353, 18.3], [3.658, 4.512, 13.601], [6.261, 2.874, 14.409], [0.534, 4.498, 23.881], [9.284, 7.264, 22.115], [2.16, 0.857, 18.147], [7.537, 6.942, 23.935], [9.694, 6.298, 17.187], [7.535, 3.132, 22.407], [2.284, 7.261, 22.122], [0.707, 4.609, 13.498], [4.033, 8.38, 22.412], [9.259, 4.656, 19.834], [7.534, 9.75, 23.883], [0.532, 9.748, 23.878], [7.51, 3.378, 20.252], [2.284, 2.011, 22.12], [4.03, 3.424, 20.18], [4.05, 8.66, 20.299], [4.032, 6.941, 23.94], [5.79, 4.814, 19.699], [9.285, 2.014, 22.12], [7.683, 9.031, 16.419], [4.042, 5.945, 20.079], [2.306, 4.794, 19.74], [4.033, 3.132, 22.409], [4.051, 7.396, 18.617], [5.62, 6.193, 18.127], [2.291, 10.078, 19.866], [2.283, 5.792, 23.513], [5.783, 4.547, 21.926], [4.033, 1.691, 23.936], [4.035, 9.749, 23.885], [4.032, 2.117, 18.435], [7.533, 1.693, 23.933], [9.281, 9.792, 21.925], [9.422, 8.67, 18.322], [5.825, 10.049, 19.858], [9.285, 4.541, 21.924], [0.534, 1.689, 23.939], [0.562, 3.37, 20.284], [9.551, 9.728, 16.399], [7.684, 5.84, 19.646], [9.284, 5.794, 23.507], [7.494, 1.672, 16.419], [0.535, 8.377, 22.407], [2.286, 4.54, 21.928], [2.925, 5.763, 11.299], [7.706, 9.149, 12.902], [4.861, 5.057, 11.702], [7.477, 7.493, 18.181], [10.35, 6.347, 15.228], [9.719, 3.082, 11.657], [0.384, 5.868, 19.739], [5.667, 8.79, 18.31], [0.66, 8.415, 16.498], [2.36, 8.758, 18.37], [4.019, 8.888, 16.272], [9.514, 0.702, 18.048], [4.136, 1.419, 16.395], [2.364, 6.24, 18.226], [5.834, 10.171, 16.387], [2.395, 10.051, 16.152], [2.818, 0.454, 14.286], [1.888, 2.031, 12.315], [9.038, 5.313, 11.313], [9.676, 8.608, 14.573], [8.943, 6.657, 13.174], [0.272, 2.269, 13.875], [4.171, 2.013, 14.247]]}, "structure_after_r2SCAN": {"cell_angstrom": [10.5, 10.5, 29.0], "elements": "O O O O Si O O Si O Si O Si O O O O O Si Si O O Si Si Si O Si O O O Si O O O Si Si O O O Si O Si O O Si O Si O O Si O O O O O Si O O O O O O Si O Si Si O O O Si O O Si O O Hf O O O O O Hf O Hf Hf O O O Hf Hf O Hf Hf O O Hf Hf O O O O O O O O O Hf O O Hf Hf O O O O O O O Hf O O O Hf Hf Hf O Hf Hf O O O Hf O O O Hf O O O Hf O Hf O Hf O O O Ce Eu Ce O O O O O O O O O Eu Ce O O Ce O O Ce Ce", "tags": "11101010110011101010101001111111010100000111000000000001100111001111000111221212221211212222211111112212122121221211212111211122221221122111212211111111111111111111111", "positions_angstrom": [[2.429, 6.008, 15.259], [6.959, 8.037, 9.121], [1.087, 0.63, 20.165], [5.884, 2.443, 5.332], [9.822, 1.973, 10.554], [0.564, 1.267, 5.247], [5.517, 3.068, 11.377], [8.22, 1.629, 8.132], [7.281, 5.37, 11.633], [2.836, 6.262, 9.789], [4.979, 0.571, 7.098], [3.121, 4.092, 7.515], [6.98, 0.854, 11.812], [0.418, 9.111, 9.499], [10.442, 8.573, 11.975], [8.508, 2.124, 5.093], [8.594, 1.149, 13.93], [9.2, 8.319, 5.71], [1.382, 7.975, 8.826], [8.0, 7.351, 5.104], [5.706, 1.09, 9.56], [5.835, 0.018, 8.351], [7.437, 0.208, 13.215], [1.862, 1.843, 8.61], [3.276, 1.653, 5.464], [5.303, 7.645, 8.68], [8.47, 2.058, 9.656], [3.252, 4.943, 8.881], [0.663, 0.686, 15.573], [2.612, 4.69, 14.314], [8.898, 6.262, 9.376], [1.15, 6.401, 9.336], [7.012, 6.582, 7.381], [9.398, 8.333, 13.199], [3.934, 6.487, 6.002], [2.854, 7.935, 9.561], [9.583, 1.3, 7.329], [5.411, 6.386, 5.308], [4.66, 1.943, 6.282], [0.157, 7.94, 5.06], [6.974, 6.236, 5.779], [9.946, 0.504, 11.277], [2.987, 1.648, 9.762], [8.131, 2.388, 14.994], [1.915, 0.639, 7.518], [9.534, 1.0, 5.726], [1.792, 3.168, 7.647], [2.84, 7.321, 5.143], [8.152, 7.243, 8.341], [7.395, 0.229, 7.944], [2.162, 9.77, 5.257], [4.149, 7.168, 7.444], [7.429, 4.682, 5.461], [3.195, 5.057, 6.227], [1.643, 8.293, 5.64], [1.961, 10.22, 11.335], [4.911, 6.584, 9.844], [9.048, 9.944, 5.459], [7.467, 2.858, 7.374], [2.524, 3.224, 15.069], [4.338, 0.859, 11.83], [5.676, 1.488, 11.092], [4.41, 3.12, 7.371], [1.981, 0.748, 5.873], [2.805, 1.111, 11.31], [0.532, 1.965, 9.506], [4.974, 9.226, 8.706], [9.454, 3.342, 14.894], [7.337, 3.072, 5.766], [9.196, 7.953, 7.313], [1.437, 8.235, 7.237], [0.454, 9.745, 10.992], [4.549, 0.619, 19.958], [1.171, 8.54, 20.262], [2.86, 0.474, 23.53], [1.108, 6.872, 23.955], [6.168, 0.215, 14.206], [2.864, 9.72, 21.946], [6.376, 0.816, 18.346], [6.361, 9.728, 21.943], [9.859, 0.475, 23.528], [6.361, 7.201, 22.144], [9.86, 9.941, 19.878], [6.36, 0.477, 23.527], [6.354, 3.29, 18.323], [8.088, 8.622, 20.25], [6.36, 1.951, 22.137], [8.071, 2.067, 18.506], [8.111, 8.314, 22.426], [8.111, 4.432, 23.9], [6.36, 5.727, 23.531], [1.112, 3.06, 22.428], [4.612, 4.431, 23.903], [9.882, 3.219, 18.371], [1.25, 7.406, 18.448], [1.104, 2.033, 18.713], [8.202, 0.624, 19.948], [2.808, 3.269, 18.369], [4.053, 4.562, 13.564], [6.692, 2.969, 14.536], [1.11, 4.43, 23.9], [9.861, 7.196, 22.134], [2.678, 0.768, 18.185], [8.114, 6.874, 23.953], [10.236, 6.289, 17.186], [8.111, 3.064, 22.426], [2.86, 7.193, 22.14], [1.11, 4.703, 13.614], [4.609, 8.312, 22.43], [9.826, 4.572, 19.879], [8.111, 9.682, 23.901], [1.109, 9.68, 23.897], [8.077, 3.285, 20.282], [2.86, 1.943, 22.139], [4.599, 3.351, 20.216], [4.616, 8.586, 20.343], [4.608, 6.873, 23.958], [6.347, 4.723, 19.749], [9.862, 1.946, 22.139], [8.234, 9.005, 16.446], [4.592, 5.856, 20.154], [2.857, 4.717, 19.782], [4.61, 3.063, 22.428], [4.595, 7.29, 18.716], [6.138, 6.088, 18.2], [2.845, 9.988, 19.884], [2.86, 5.723, 23.532], [6.36, 4.479, 21.945], [4.61, 1.623, 23.954], [4.612, 9.681, 23.904], [4.599, 2.051, 18.495], [8.109, 1.624, 23.952], [9.858, 9.724, 21.943], [10.008, 8.629, 18.363], [6.379, 9.959, 19.882], [9.861, 4.473, 21.942], [1.11, 1.621, 23.958], [1.128, 3.311, 20.321], [10.066, 9.705, 16.485], [8.242, 5.727, 19.68], [9.86, 5.726, 23.526], [8.018, 1.657, 16.452], [1.111, 8.309, 22.426], [2.863, 4.472, 21.947], [3.014, 5.757, 11.327], [8.056, 9.213, 12.995], [5.07, 5.145, 11.608], [8.034, 7.394, 18.197], [10.836, 6.413, 15.213], [9.799, 3.212, 11.585], [0.919, 5.798, 19.714], [6.155, 8.711, 18.316], [1.18, 8.415, 16.512], [2.947, 8.666, 18.378], [4.5, 8.934, 16.118], [10.049, 0.649, 18.106], [4.638, 1.439, 16.454], [2.926, 6.16, 18.287], [6.348, 10.155, 16.396], [2.88, 10.061, 16.146], [3.146, 0.669, 14.327], [2.053, 2.169, 12.267], [9.24, 5.404, 11.322], [10.131, 8.646, 14.597], [9.268, 6.705, 13.233], [0.712, 2.293, 14.006], [4.621, 2.132, 14.339]]}, "run_times": ["melt and quench of 2 cells with the learned potential PET-MAD, 64 runs (167 atoms): 2,068 to 5,262 s each on 4 vCPUs (AMD EPYC, Intel Xeon).", "r²SCAN relaxation in VASP, 128 runs (167 atoms): 1,281 to 13,931 s each on 16 vCPUs (AMD EPYC, Intel Xeon).", "HSE06 single point in VASP, 4 runs (167 atoms): 1,666 to 3,541 s each on 16 vCPUs (AMD EPYC, Intel Xeon)."]}